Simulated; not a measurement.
{"material": "amorphous SiO₂/largely crystalline HfO₂ with an oxide layer of 75% Sn and 25% Nd", "family": "dipole layers between amorphous silica and largely crystalline hafnia", "design": {"dopant": "Sn", "codopant": "Nd", "share": 25}, "added_cations_1e14_per_cm2": {"Nd": 1.81, "Sn": 5.44}, "method": "Learned potentials made this structure. NEP89 quenched the two films, and PET-MAD relaxed them, and then, with every mass set to 25 u, melted the middle of the stack at 5000 K, held it at 3200 K for 4.5 ps, cooled it to 1400 K in 9 ps and then to 100 K, and relaxed it. r²SCAN in our DFT code at 500 eV (PAW, Γ point, dipole correction) then relaxed it for up to 12 steps, towards 0.12 eV/Å. Atoms tagged 0 stayed where the potentials put them, and those tagged 2 moved as one body. The undoped stacks' and crystalline oxides' values were calculated beforehand in our DFT code, with the same PAW files. A threshold shift is the vacuum step of a blank, which is the same stack with a layer of HfO₂, less this stack's. The learned potential is poor for open 4f shells, so it melted La in place of Nd, and only the DFT relaxation tells the two apart. There Nd is trivalent, with its 4f electrons held in the core, so their levels are left out of the gap.", "check_against_measurements": "This method missed its check: for six elements, differences between mean shifts were 0.32 V off, where 0.25 was allowed and predicting no change gives 0.44. That supports a large change's direction, and not its size. The other quantities are unchecked. No measured shift was compared for Nd. No measured shift was compared for Sn.", "limits": "There is no silicon channel, gate metal or fixed charge, and the layer was put at the interface by hand. The potentials have no explicit long-range electrostatics. PET-MAD's energies favour large dipoles more than r²SCAN's do, so it probably exaggerates differences between layers. The slab's free faces can set its gap. The melt's height is fixed by an assumed volume for each oxide, which the added thickness mostly repeats.", "note": "This is one small glass. Its step scatters from glass to glass by 0.6 to 1.2 V, depending on the layer, so only the mean of many is a prediction. A state's shares are as our DFT code divides it among the atoms, and another division would give other shares.", "caution": "Some of these results are doubtful; see the notes after them.", "zero_of_the_shifts": "The blank only adds HfO₂ to HfO₂, which should shift nothing, yet its vacuum step lies 0.26 ± 0.05 V from that of the stack with no layer, for an unknown cause. So the zero of these shifts is unsure by about that much, and those from the blank were mostly more negative than the measured ones. This layer's mean shift is negative from the blank and positive from the stack with no layer, so the calculation doesn't show which way it moves a threshold.", "threshold_shift_of_all_cells_V": {"mean": -0.174, "standard_error": 0.07, "cells": 122, "mean_from_the_stack_with_no_layer": 0.072}, "r2SCAN": {"vacuum_step_hafnia_less_silica_eV": -1.394, "slab_gap_eV": 2.862, "highest_filled_state_shares": {"O": 0.93, "Si": 0.0, "Hf": 0.06, "Sn": 0.0, "Nd": 0.0}, "lowest_empty_state_shares": {"O": 0.58, "Si": 0.01, "Hf": 0.08, "Sn": 0.32, "Nd": 0.01}, "threshold_shift_V": -0.224, "largest_force_left_eV_per_angstrom": 0.5, "dopants": {"Nd": {"effective_coordination_number": 5.54, "oxygen_bond_angstrom": 2.36, "share_of_its_oxygens_on_Si": 0.17, "share_of_its_oxygens_on_Hf": 0.75}, "Sn": {"effective_coordination_number": 4.93, "oxygen_bond_angstrom": 2.033, "share_of_its_oxygens_on_Si": 0.25, "share_of_its_oxygens_on_Hf": 0.67}}, "Si_O_Si_bridges": 45, "oxygens_on_one_Si": 7, "O_O_bonds": 0}, "structure_from_the_learned_potentials": {"cell_angstrom": [10.5, 10.5, 29.0], "elements": "O O O O Si O Si O O O O O Si O O Si Si Si O Si Si O O O Si O Si O O Si O O O Si O O O O O Si Si O O Si O O O O O Si Si O O O O O O Si Si O Si O O O Si Si O O Si O O Si O O Hf Hf O O O O O O O O O Hf Hf O Hf O Hf Hf Hf Hf O O Hf O Hf O O O O O O O O Hf Hf O Hf Hf Hf O O O Hf O O O O O O Hf O Hf O O O O O O Hf Hf O O O Hf O O O O Hf Hf O Sn Sn O O O O Nd O Sn O O O O O Sn Sn O O Nd Sn O O", "tags": "10110000110111101011100100001110110111110001000101110100000011100101001011211212112221121211122221221211121222221122222121121111121221211112221211111111111111111111111", "positions_angstrom": [[3.916, 8.151, 10.21], [8.443, 6.073, 7.737], [6.429, 3.978, 11.757], [2.506, 10.189, 11.294], [9.724, 2.888, 8.219], [2.887, 0.908, 7.923], [4.263, 3.494, 6.891], [10.034, 6.24, 5.728], [0.708, 9.037, 10.104], [3.137, 3.706, 12.764], [4.219, 4.968, 6.224], [10.141, 6.304, 10.236], [3.561, 1.827, 9.185], [5.01, 5.716, 10.181], [1.118, 6.342, 12.452], [7.697, 0.242, 5.748], [2.036, 2.952, 11.802], [8.454, 5.959, 6.104], [7.305, 1.081, 11.162], [0.982, 5.67, 10.991], [6.374, 5.42, 10.968], [3.634, 6.554, 8.086], [2.22, 6.694, 5.922], [1.321, 1.788, 12.651], [1.938, 1.7, 6.837], [7.77, 4.581, 5.514], [6.352, 8.117, 6.008], [4.83, 7.526, 5.864], [6.533, 6.525, 12.147], [5.994, 0.333, 10.567], [8.832, 2.778, 12.147], [3.028, 2.708, 6.135], [8.908, 8.805, 8.894], [9.062, 5.617, 9.193], [8.655, 2.882, 7.031], [9.11, 2.046, 9.475], [5.087, 10.106, 11.693], [7.691, 5.396, 10.031], [2.668, 2.24, 10.46], [8.862, 1.577, 11.005], [7.491, 9.409, 8.392], [9.236, 10.458, 5.305], [0.541, 7.594, 7.822], [0.867, 10.027, 11.408], [6.641, 9.567, 5.276], [3.904, 3.24, 8.483], [10.012, 4.357, 8.853], [6.605, 9.664, 9.674], [6.643, 8.289, 7.591], [3.734, 6.616, 9.686], [7.557, 3.546, 12.833], [0.768, 9.364, 12.916], [7.672, 0.173, 7.383], [8.83, 7.524, 12.795], [0.144, 10.117, 7.59], [0.609, 8.67, 5.421], [5.844, 3.1, 6.72], [0.024, 8.908, 8.67], [0.727, 7.261, 6.222], [7.322, 1.73, 5.196], [7.635, 6.599, 13.319], [0.962, 4.06, 11.23], [2.342, 6.012, 10.194], [1.306, 0.767, 5.665], [0.179, 10.134, 5.959], [3.77, 9.175, 11.456], [0.671, 2.4, 7.638], [8.21, 4.97, 13.521], [3.73, 6.478, 6.488], [7.495, 7.1, 5.462], [4.981, 1.202, 9.659], [7.357, 3.101, 6.103], [4.922, 2.033, 20.14], [10.343, 4.844, 17.148], [7.282, 7.177, 23.376], [6.533, 3.566, 19.693], [4.65, 7.244, 18.287], [8.43, 1.927, 23.803], [10.116, 6.363, 15.104], [8.756, 3.679, 21.99], [1.955, 7.836, 17.798], [4.786, 9.001, 20.163], [3.179, 5.424, 23.801], [0.782, 3.674, 21.798], [0.743, 8.927, 23.756], [3.422, 9.064, 18.574], [0.842, 0.024, 19.624], [8.431, 8.925, 23.804], [8.498, 5.629, 18.081], [6.03, 3.679, 21.791], [9.637, 4.299, 15.317], [6.437, 8.438, 16.069], [6.147, 7.364, 19.666], [7.282, 3.677, 23.377], [3.185, 8.931, 23.8], [5.989, 8.929, 23.745], [4.621, 8.929, 22.27], [7.311, 9.125, 19.605], [9.873, 8.928, 22.281], [3.184, 1.928, 23.8], [10.208, 10.377, 17.982], [3.501, 3.677, 21.983], [9.119, 0.079, 14.234], [2.116, 8.821, 20.098], [5.068, 10.348, 17.911], [3.506, 7.178, 21.99], [7.381, 1.729, 19.61], [4.621, 1.929, 22.27], [7.285, 0.176, 23.377], [0.74, 1.929, 23.758], [9.873, 1.928, 22.282], [2.035, 3.676, 23.38], [6.029, 0.386, 19.715], [2.767, 5.322, 16.502], [8.754, 7.18, 21.985], [5.984, 5.428, 23.748], [2.035, 7.177, 23.381], [6.032, 7.176, 21.789], [0.784, 7.18, 21.797], [8.425, 3.784, 18.782], [3.504, 0.18, 21.984], [4.781, 5.376, 20.148], [9.974, 7.252, 17.971], [2.039, 0.177, 23.382], [10.042, 8.854, 20.099], [8.855, 9.008, 18.294], [10.35, 1.695, 20.173], [4.404, 8.525, 16.078], [7.241, 5.699, 19.679], [0.737, 5.432, 23.749], [1.085, 3.763, 14.869], [8.427, 5.43, 23.8], [4.618, 5.427, 22.272], [4.632, 0.737, 16.155], [5.989, 1.93, 23.744], [10.018, 5.665, 20.082], [1.986, 5.519, 19.072], [0.883, 7.211, 19.692], [1.57, 7.8, 15.024], [8.757, 0.177, 21.991], [0.783, 0.176, 21.801], [6.032, 0.177, 21.791], [1.083, 6.49, 16.62], [9.869, 5.431, 22.276], [7.293, 7.403, 17.674], [3.203, 8.786, 14.564], [7.8, 0.959, 15.33], [10.042, 0.489, 11.256], [7.004, 7.241, 14.66], [4.027, 2.616, 15.77], [5.415, 4.149, 17.888], [0.608, 1.08, 14.614], [9.298, 2.387, 15.657], [3.856, 5.403, 18.34], [6.99, 2.75, 14.136], [6.445, 1.892, 16.537], [2.45, 0.321, 18.46], [6.003, 10.305, 15.021], [7.862, 9.773, 16.676], [6.047, 3.77, 15.918], [3.101, 4.095, 14.725], [3.646, 8.238, 12.784], [2.925, 0.142, 15.13], [0.302, 3.626, 19.28], [0.119, 7.576, 13.548], [7.794, 4.809, 16.287], [4.927, 4.968, 14.825]]}, "structure_after_r2SCAN": {"cell_angstrom": [10.5, 10.5, 29.0], "elements": "O O O O Si O Si O O O O O Si O O Si Si Si O Si Si O O O Si O Si O O Si O O O Si O O O O O Si Si O O Si O O O O O Si Si O O O O O O Si Si O Si O O O Si Si O O Si O O Si O O Hf Hf O O O O O O O O O Hf Hf O Hf O Hf Hf Hf Hf O O Hf O Hf O O O O O O O O Hf Hf O Hf Hf Hf O O O Hf O O O O O O Hf O Hf O O O O O O Hf Hf O O O Hf O O O O Hf Hf O Sn Sn O O O O Nd O Sn O O O O O Sn Sn O O Nd Sn O O", "tags": "10110000110111101011100100001110110111110001000101110100000011100101001011211212112221121211122221221211121222221122222121121111121221211112221211111111111111111111111", "positions_angstrom": [[3.895, 8.04, 10.266], [8.443, 6.073, 7.737], [6.294, 3.861, 11.601], [2.524, 10.113, 11.397], [9.724, 2.888, 8.219], [2.887, 0.908, 7.923], [4.263, 3.494, 6.891], [10.034, 6.24, 5.728], [0.727, 9.251, 10.062], [2.9, 3.245, 12.743], [4.219, 4.968, 6.224], [10.079, 6.314, 10.231], [3.54, 1.813, 9.139], [4.933, 5.581, 10.057], [0.974, 6.394, 12.413], [7.697, 0.242, 5.748], [1.826, 2.778, 11.634], [8.454, 5.959, 6.104], [7.134, 1.182, 11.121], [0.905, 5.65, 10.98], [6.272, 5.328, 10.882], [3.634, 6.554, 8.086], [2.22, 6.694, 5.922], [0.995, 1.437, 12.139], [1.938, 1.7, 6.837], [7.77, 4.581, 5.514], [6.352, 8.117, 6.008], [4.83, 7.526, 5.864], [6.273, 6.419, 12.078], [5.915, 0.28, 10.569], [8.721, 2.721, 12.172], [3.028, 2.708, 6.135], [8.904, 8.772, 8.869], [9.02, 5.597, 9.19], [8.655, 2.882, 7.031], [9.126, 2.048, 9.497], [5.086, 9.988, 11.693], [7.646, 5.359, 10.023], [2.516, 2.205, 10.296], [8.729, 1.523, 10.985], [7.491, 9.409, 8.392], [9.236, 10.458, 5.305], [0.541, 7.594, 7.822], [0.824, 10.261, 11.419], [6.641, 9.567, 5.276], [3.904, 3.24, 8.483], [10.012, 4.357, 8.853], [6.623, 9.671, 9.68], [6.643, 8.289, 7.591], [3.679, 6.543, 9.678], [7.337, 3.425, 12.741], [0.672, 9.385, 12.896], [7.672, 0.173, 7.383], [8.454, 7.496, 12.847], [0.144, 10.117, 7.59], [0.609, 8.67, 5.421], [5.844, 3.1, 6.72], [0.024, 8.908, 8.67], [0.727, 7.261, 6.222], [7.322, 1.73, 5.196], [7.272, 6.515, 13.338], [0.851, 4.034, 11.251], [2.281, 5.944, 10.2], [1.306, 0.767, 5.665], [0.179, 10.134, 5.959], [3.752, 9.072, 11.503], [0.671, 2.4, 7.638], [7.891, 4.878, 13.463], [3.73, 6.478, 6.488], [7.495, 7.1, 5.462], [4.882, 1.129, 9.677], [7.357, 3.101, 6.103], [4.773, 1.893, 19.794], [10.132, 4.687, 16.916], [7.077, 7.081, 23.051], [6.395, 3.345, 19.399], [4.637, 7.157, 17.668], [8.225, 1.832, 23.478], [9.924, 6.122, 14.817], [8.551, 3.583, 21.666], [1.86, 7.546, 17.592], [4.576, 8.8, 19.827], [2.975, 5.328, 23.476], [0.577, 3.579, 21.473], [0.538, 8.831, 23.431], [3.246, 8.912, 18.214], [0.679, -0.072, 19.235], [8.226, 8.83, 23.479], [8.316, 5.497, 17.916], [5.826, 3.584, 21.466], [9.338, 4.125, 15.133], [5.913, 8.35, 16.065], [5.949, 7.193, 19.362], [7.077, 3.582, 23.052], [2.981, 8.835, 23.475], [5.785, 8.833, 23.42], [4.417, 8.834, 21.945], [7.146, 8.986, 19.401], [9.669, 8.832, 21.956], [2.98, 1.832, 23.474], [10.042, 10.192, 17.615], [3.296, 3.582, 21.658], [8.814, -0.124, 14.144], [1.911, 8.764, 19.753], [5.008, 10.056, 17.64], [3.301, 7.082, 21.666], [7.256, 1.541, 19.321], [4.416, 1.834, 21.945], [7.08, 0.08, 23.052], [0.536, 1.833, 23.433], [9.668, 1.833, 21.958], [1.83, 3.58, 23.055], [5.897, 0.21, 19.418], [2.486, 5.202, 16.224], [8.549, 7.085, 21.66], [5.78, 5.333, 23.423], [1.83, 7.082, 23.056], [5.827, 7.08, 21.464], [0.579, 7.085, 21.472], [8.288, 3.621, 18.555], [3.3, 0.084, 21.658], [4.481, 5.605, 19.804], [9.816, 7.135, 17.685], [1.835, 0.081, 23.057], [9.87, 8.769, 19.779], [8.642, 8.865, 18.026], [10.246, 1.587, 19.813], [3.786, 8.804, 15.913], [7.005, 5.489, 19.455], [0.532, 5.336, 23.424], [0.79, 3.446, 14.654], [8.223, 5.334, 23.475], [4.414, 5.331, 21.947], [4.21, 0.594, 16.04], [5.784, 1.835, 23.419], [9.784, 5.583, 19.761], [1.798, 5.326, 18.853], [0.723, 7.107, 19.4], [1.095, 7.906, 14.964], [8.553, 0.082, 21.666], [0.579, 0.081, 21.476], [5.828, 0.081, 21.466], [0.798, 6.368, 16.356], [9.664, 5.335, 21.951], [7.17, 7.266, 17.521], [2.597, 8.98, 14.295], [7.44, 0.756, 15.184], [9.687, 0.262, 11.271], [6.553, 7.105, 14.669], [3.731, 2.524, 15.772], [5.179, 4.06, 17.699], [0.208, 1.038, 14.356], [8.979, 2.204, 15.469], [3.631, 5.364, 18.0], [6.704, 2.592, 13.982], [6.118, 1.731, 16.406], [2.347, 0.181, 17.988], [5.626, 10.18, 14.895], [7.497, 9.606, 16.511], [5.79, 3.606, 15.747], [2.826, 3.863, 14.616], [3.612, 8.186, 12.873], [2.474, 0.355, 14.827], [0.124, 3.576, 19.02], [-0.207, 7.583, 13.398], [7.547, 4.642, 16.141], [4.656, 4.742, 14.612]]}, "notes_on_the_results": {"known_limit": "Where our DFT code holds a lanthanide's 4f shell in the core, it uses pslibrary's PAW files with an added f projector. That projector was set by agreement with VASP, so a repeat in VASP isn't wholly independent. "}, "run_times": ["melt and quench of 2 cells with the learned potential PET-MAD, 64 runs (167 atoms): 2,183 to 5,127 s each on 4 vCPUs (AMD EPYC, Intel Xeon).", "r²SCAN relaxation in our DFT code, 128 runs (167 atoms): 126 to 1,354 s each on 16 vCPUs (AMD EPYC, Intel Xeon).", "HSE06 single point in our DFT code, 3 runs (167 atoms): 932 to 1,155 s each on 16 vCPUs (Intel Xeon)."]}